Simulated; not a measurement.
{"formula": "CeSc3(BO3)4", "space_group": "R32", "property": "Bader charges", "method": {"name": "r²SCAN+U (U = 1 eV on Ce), with Bader's analysis of the density", "program": "our DFT code", "known_error": "In our tests on over 100 crystals, our DFT code's and VASP's mean charges of an element differed by 0.01 e in the median, and by about 0.3 e at most, in perchlorates, where our DFT code's match a calculation with all the electrons."}, "notes": ["A Bader charge is not an oxidation state: in a salt it's usually smaller, and in an alloy it also counts how the atoms share the space.", "Our own script averages the atoms' charges, and gives any maximum of the density on a bond between two like atoms of a non-metal or metalloid to those atoms.", "The remaining notes are on the crystal's structure and ground state.", "In our tests on UO₂, CeO₂ and CeF₃, the gap in r²SCAN+U was about 1 to 3 eV too narrow (against the measured gaps in Chen and Kaltsoyannis, J. Phys. Chem. C 126, 11426, 2022; Lukens et al., Chemical Science, 2023; and Itoh et al., Journal of Luminescence, 2009).", "r²SCAN+U can choose the wrong magnetic order, or give one to a crystal that really has none."], "caution": "The crystal's structure or ground state is in some doubt; see the notes after the results.", "values": {"mean_charges_e": {"Ce": 2.25, "Sc": 2.18, "B": 2.42, "O": -1.54}, "mean_basin_volumes_Å3": {"Ce": 18.0, "Sc": 8.4, "B": 1.5, "O": 14.4}}, "structure": {"cell": {"a": 9.818, "c": 7.959}, "sites": [["Ce", "3a", 0, 0, 0], ["Sc", "9d", 0.4515, 0, 0], ["B", "3b", 0, 0, 0.5], ["B", "9e", 0.5503, 0, 0.5], ["O", "9e", 0.1404, 0, 0.5], ["O", "9e", 0.4101, 0, 0.5], ["O", "18f", 0.0206, 0.8082, 0.1812]], "relaxed_in": "r²SCAN+U (U = 1 eV on Ce)", "starting_structure": "a measured one from the Crystallography Open Database"}, "ground_state": {"method": "r²SCAN+U", "program": "our DFT code", "energy_above_hull_meV_per_atom": 0, "magnetic_order": "ferromagnetic", "kind_of_order_is_decided_in_this_method": false}, "notes_on_the_results": {"notes": ["The remaining notes are on the crystal's structure and ground state.", "Learned potentials relaxed some other structures of this formula and put them higher, and DFT didn't calculate them, so one may still be lower.", "The magnetic order is undecided, since the lowest states are too close to rank with confidence."]}, "run_times": {"this_property": ["Our DFT code, r²SCAN+U single point with Bader charges (20 atoms, 6×6×6 k-mesh, spin-polarised): 32 s on 16 vCPUs (AMD EPYC)."]}}